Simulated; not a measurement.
{"formula": "PdAl", "space_group": "Pm-3m", "property": "relaxed structure and ground state", "method": {"name": "vdW-DF2", "program": "VASP 6.6.1", "in_general": "The crystal is relaxed with density functional theory in VASP, a plane-wave PAW code, using vdW-DF2, a nonlocal van der Waals functional, with spin. DFT starts from a learned potential's guess (PET-MAD or PET-OMat) where that lies near the starting structure, and from the starting structure too where the guess goes far. A few collinear magnetic orders are tried wherever a moment survives, and the relaxation keeps the starting symmetry unless such an order lowers it. All this is at 0 K, for perfectly ordered crystals, without zero-point energy, spin–orbit coupling or a Hubbard U. VASP gives the energies, forces and stresses, and our own optimiser moves the atoms and the cell, with the stress corrected for the finite cutoff."}, "structure": {"cell": {"a": 3.14}, "sites": [["Pd", "1a", 0, 0, 0], ["Al", "1b", 0.5, 0.5, 0.5]], "relaxed_in": "vdW-DF2", "starting_structure": "a calculated one from the Materials Project", "before_relaxation": {"space_group": "Pm-3m", "cell": {"a": 3.051}, "sites": [["Pd", "1a", 0, 0, 0], ["Al", "1b", 0.5, 0.5, 0.5]]}}, "values": {"volume_Å3_per_atom": 15.49, "density_g_per_cm3": 7.15, "formation_energy_eV_per_atom": -0.764, "band_gap_eV": 0.0, "magnetic_order": "none"}, "notes_on_the_results": {"notes": ["Relaxed PdAl: space group Pm-3m, 2 atoms in the primitive cell, 15.49 Å³ per atom, 7.15 g/cm³", "Neighbours: Pd has 8 Al at 2.72 Å and 6 Pd at 3.14 Å. Al has 8 Pd at 2.72 Å and 6 Al at 3.14 Å.", "Formation energy: −0.764 eV per atom, from fcc Pd (space group Fm-3m, ferromagnetic in vdW-DF2, unlike the real metal) and fcc Al (space group Fm-3m).", "Magnetism: no moments. No lower state came from starting with parallel spins.", "Band gap (vdW-DF2): none, so it is a metal. The density of states at the Fermi level, averaged over about 0.1 eV, is 0.33 per eV per atom."]}, "run_times": {"this_calculation": ["VASP, vdW-DF2 single point, 3 runs (2 atoms, light settings): from 8 s (1,372 k-points) to 19 s (1,372 k-points, spin-polarised) on 16 vCPUs, summing to 41 s.", "The learned potential PET-OMat, finite-difference Hessian to precondition DFT's relaxation, 2 runs (2 atoms): 8 s each on 4 vCPUs (AMD EPYC).", "VASP, vdW-DF2 relaxation, 2 runs (2 atoms, 3 steps): 25 s (1,458 k-points) and 54 s (3,456 k-points) on 16 vCPUs (AMD EPYC).", "VASP, vdW-DF2 single point with band energies (2 atoms, 1,372 k-points, bands at 140 k-points): 15 s on 16 vCPUs (AMD EPYC).", "Together these used 37 vCPU-minutes."]}}